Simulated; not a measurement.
{"formula": "CuCl", "space_group": "F-43m", "property": "the gap and the moments in a hybrid functional", "method": {"name": "a hybrid functional, starting from the crystal as relaxed in r²SCAN", "program": "dft", "settings": {"hybrid": "B3LYP"}, "run_in": "B3LYP", "as_run": ["The DFT code calculated the crystal as relaxed in r²SCAN, with no atom moved, in B3LYP, which has 20% exact exchange at every range, with parameters fitted to molecules."], "in_general": "Bands and any moments are made self-consistent in the hybrid from the ground state's magnetic order, with atoms held and without spin–orbit coupling. The less a crystal screens, the more exact exchange it needs. In our tests against 125 nonmagnetic solids' measured gaps, HSE06 was mostly nearer where PBE0 gave under 5 eV, which averaged 0.5 too wide. PBE0 was nearer above. Beyond 6.5 eV both fell short. The DFT code gives the levels and the moments, and our own scripts find the band edges among them."}, "notes": ["The DFT code calculated the crystal as relaxed in r²SCAN, with no atom moved, in B3LYP, which has 20% exact exchange at every range, with parameters fitted to molecules."], "values": {"band_gap_by_B3LYP_in_eV": 2.71}, "structure": {"cell": {"a": 5.357}, "sites": [["Cu", "4a", 0, 0, 0], ["Cl", "4c", 0.25, 0.25, 0.25]], "relaxed_in": "r²SCAN", "starting_structure": "a measured one from the Crystallography Open Database"}, "notes_on_the_results": {"notes": ["Band gap (B3LYP): 2.71 eV, direct, at Γ. r²SCAN's own gap is 0.97 eV, and direct."]}, "run_times": {"this_calculation": ["B3LYP single point (2 atoms, 7×7×7 k-mesh): 3 s on 16 vCPUs (Intel Xeon)."]}}